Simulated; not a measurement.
{"material": "amorphous Sb₂₄Ga₁₀S₄₈.₈Se₁₇.₂", "family": "chalcogenide glasses", "design": {"Ge": 0, "As": 0, "Sb": 24, "Si": 0, "Ga": 10, "chalcogens": {"S": 74, "Se": 26}}, "nominal_atomic_percent": {"Sb": 24, "Ga": 10, "S": 48.84, "Se": 17.16}, "method": "One small cell of this glass, which a learned potential quenched from the melt. r²SCAN-D3 in the DFT code relaxed the atoms without spin, in a cell whose volume the potential had set, and HSE06 was run on the result. A gap lies between a cell's highest filled and lowest empty levels at Γ. The gap without tail states leaves about four orbitals per hundred atoms out of each band. The formation energy is from the elements' crystals, with no correction. The quench is many orders of magnitude faster than any real melt's, and the glass has no hydrogen or pores, so a deposited film may be denser or lighter. This composition may crystallise or unmix when it is really melted. In tests r²SCAN-D3 lowered the potential's resting cells by 20 to 75 meV/atom, so the potential's structures are approximate. No glass with Sb and without Ge was compared with measurements. In such selenides this potential has given Sb four Se at 2.72 Å, where measured Ge–Ga–Sb–Se glasses have three at 2.58 Å, so this network may be its artefact.", "check_against_measurements": "None of these values has been checked against measurements.", "atoms_in_the_cell": {"Ga": 8, "S": 40, "Sb": 20, "Se": 14}, "shows_crystalline_order": false, "formation_energy_ev_per_atom": -0.283, "relaxation": {"converged": true, "steps": 19, "energy_change_ev": -3.635, "largest_force_left_ev_per_angstrom": 0.042}, "structure_from_the_learned_potential": {"cubic_cell_side_angstrom": 12.924, "positions_angstrom": {"Ga": [[6.227, 2.506, 11.942], [1.002, 6.453, 1.898], [11.026, 0.942, 2.581], [9.56, 1.446, 12.008], [11.23, 6.264, 8.241], [12.117, 3.847, 0.507], [3.289, 7.563, 0.361], [11.254, 12.177, 7.672]], "S": [[1.723, 8.477, 9.415], [11.144, 5.854, 12.667], [4.738, 4.336, 2.377], [8.83, 1.966, 5.339], [6.93, 7.642, 8.416], [8.099, 7.773, 12.484], [1.828, 10.332, 3.912], [6.955, 5.824, 9.303], [11.832, 1.444, 7.997], [5.005, 10.504, 7.834], [3.006, 8.184, 6.277], [10.068, 7.594, 9.631], [12.883, 5.439, 9.593], [7.506, 4.168, 0.085], [5.828, 3.788, 5.766], [10.945, 12.6, 11.844], [5.322, 10.322, 2.46], [12.848, 12.713, 1.809], [2.438, 2.375, 8.417], [2.93, 7.389, 2.588], [9.39, 8.04, 5.111], [8.418, 4.944, 3.448], [12.101, 10.74, 9.221], [10.302, 2.591, 1.125], [0.653, 4.223, 2.298], [5.74, 2.835, 9.735], [9.133, 12.621, 2.588], [5.815, 12.06, 1.523], [2.332, 12.283, 6.546], [3.887, 5.641, 8.455], [10.164, 3.104, 10.578], [10.79, 9.582, 0.456], [3.472, 12.302, 10.61], [7.475, 0.642, 12.15], [0.604, 3.216, 11.738], [3.042, 9.772, 12.82], [4.198, 2.365, 0.069], [4.909, 6.495, 12.17], [12.234, 7.506, 2.975], [1.51, 6.289, 12.496]], "Sb": [[4.187, 5.333, 4.552], [12.467, 10.116, 2.27], [8.876, 5.893, 11.086], [9.556, 2.265, 8.349], [3.512, 3.817, 10.081], [1.663, 6.617, 7.662], [9.95, 10.871, 10.45], [9.887, 7.53, 1.41], [6.281, 5.992, 1.23], [5.634, 12.282, 9.434], [5.014, 8.798, 9.61], [1.518, 0.315, 9.372], [12.907, 7.592, 10.959], [12.066, 4.576, 4.452], [7.041, 2.865, 3.832], [7.779, 6.109, 5.533], [1.258, 10.006, 6.41], [3.592, 0.13, 0.897], [8.68, 12.457, 4.948], [1.197, 12.737, 4.275]], "Se": [[0.823, 1.075, 11.881], [5.375, 10.649, 4.668], [5.756, 7.392, 4.516], [6.054, 12.876, 5.061], [0.846, 9.885, 12.855], [6.474, 10.398, 11.042], [12.245, 7.597, 6.559], [12.002, 1.941, 4.551], [1.258, 4.377, 5.875], [3.217, 1.153, 3.288], [11.699, 11.373, 5.46], [8.614, 9.028, 3.349], [10.153, 4.538, 7.003], [8.88, 12.132, 8.36]]}}, "structure_relaxed_by_dft": {"cubic_cell_side_angstrom": 12.924, "positions_angstrom": {"Ga": [[6.06, 2.529, 11.899], [1.029, 6.272, 1.892], [11.062, 1.0, 2.566], [9.488, 1.925, 12.081], [11.21, 6.113, 8.398], [12.085, 3.816, 0.578], [3.283, 7.566, 0.349], [11.121, 12.15, 7.812]], "S": [[1.678, 8.471, 9.299], [10.994, 5.782, 12.699], [5.072, 4.218, 2.3], [9.242, 1.648, 5.367], [7.049, 7.631, 8.826], [8.12, 7.676, 12.487], [1.916, 10.657, 3.79], [6.996, 5.705, 9.414], [11.596, 1.41, 8.232], [5.338, 10.196, 7.905], [2.963, 8.061, 6.125], [10.087, 7.402, 9.804], [0.163, 5.419, 9.498], [7.44, 4.232, 0.026], [5.93, 3.576, 5.57], [10.86, 0.038, 11.96], [5.79, 10.585, 2.21], [0.198, 0.233, 2.061], [2.91, 2.096, 7.758], [3.013, 7.097, 2.578], [9.18, 8.117, 5.622], [8.568, 5.099, 3.641], [11.935, 10.713, 9.379], [10.209, 2.684, 1.219], [0.434, 4.159, 2.38], [5.711, 2.909, 9.709], [9.384, 12.427, 2.458], [6.014, 12.487, 1.632], [2.868, 11.94, 6.67], [3.799, 5.543, 8.209], [9.949, 3.485, 10.444], [10.729, 9.627, 0.334], [3.188, 12.144, 10.347], [7.565, 0.854, 11.984], [0.078, 2.91, 11.576], [3.092, 9.79, 12.922], [4.023, 2.236, 12.819], [4.917, 6.533, 12.144], [12.395, 7.667, 2.798], [1.514, 6.27, 12.53]], "Sb": [[4.228, 5.215, 4.411], [12.487, 10.196, 2.179], [8.827, 5.687, 11.15], [9.298, 2.125, 8.098], [3.367, 3.573, 9.68], [1.608, 6.579, 7.638], [9.811, 11.029, 10.51], [10.022, 7.568, 1.385], [6.411, 6.243, 1.108], [5.514, 12.136, 9.408], [5.04, 8.72, 9.843], [1.753, 0.102, 8.611], [0.034, 7.62, 10.958], [11.822, 5.304, 5.014], [7.075, 3.135, 3.463], [7.585, 6.1, 5.737], [1.465, 9.963, 6.153], [3.638, 0.234, 1.223], [9.035, 11.878, 4.763], [1.264, 0.136, 4.356]], "Se": [[0.11, 0.763, 11.774], [5.598, 10.572, 4.564], [5.731, 7.338, 4.462], [6.343, 12.595, 5.136], [0.904, 9.998, 12.795], [6.311, 10.513, 11.287], [12.14, 7.511, 6.62], [11.294, 2.134, 4.705], [1.112, 4.504, 5.943], [3.458, 1.276, 3.627], [11.462, 11.316, 5.582], [8.645, 9.295, 3.873], [10.056, 4.575, 7.027], [8.729, 12.09, 8.362]]}}, "run_times": ["a learned potential's quench at 0.5 K/ps in LAMMPS, 4 melts to a run, 4 runs (399 to 401 atoms): 5,146 to 6,524 s each on 4 vCPUs (AMD EPYC, Intel Xeon).", "a learned potential's quench of 6 small cells in LAMMPS (82 atoms): 293 s on 4 vCPUs (AMD EPYC).", "r²SCAN-D3 relaxation, 6 runs (77 to 82 atoms): 134 to 536 s each on 16 vCPUs (AMD EPYC, Intel Xeon).", "r²SCAN-D3 single point, 6 runs (77 to 82 atoms): 8 to 15 s each on 16 vCPUs (AMD EPYC, Intel Xeon).", "HSE06 single point, 6 runs (77 to 82 atoms): 21 to 29 s each on 16 vCPUs (AMD EPYC)."]}